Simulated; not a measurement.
{"formula": "In2HfSe3", "space_group": "P2_1/m", "property": "refractive index and optical absorption", "method": {"name": "r²SCAN+rVV10 by independent particles, moved to HSE06's gap, without excitons, local fields, phonons or spin–orbit coupling", "program": "dft", "known_error": "In our tests on 54 crystals with direct gaps over 1.2 eV, it missed the refractive index measured below the gap by 3% on average, while Abbe numbers were about a quarter too high, and absorption near the edge was often only half the measured."}, "notes": ["Local fields would lower the index and the absorption most for light polarised perpendicular to its chains.", "Coordinates of k are in the reciprocal axes of the conventional cell."], "caution": "The crystal's structure or ground state is in some doubt; see the notes after the results.", "values": {"refractive_index_at_long_wavelengths": 3.6, "electronic_permittivity": 13.0, "refractive_index_at_589_nm": 4.36, "refractive_index_at_589_nm_by_polarisation": {"at 37° from a": 3.87, "along b": 4.4, "at 47° from c": 4.8}, "birefringence_at_long_wavelengths": 0.305, "birefringence_at_589_nm": 0.924, "abbe_number": null, "onset_of_direct_absorption_at_1_per_μm_eV": 0.73, "onset_above_band_gap_eV": 0.56, "onset_of_direct_absorption_at_10_per_μm_eV": 1.77, "direct_absorption_at_589_nm_per_μm": 27, "efficiency_of_an_ideal_solar_cell_0.5_μm_thick_by_direct_absorption_percent": 0.5}, "structure": {"cell": {"a": 9.223, "b": 3.823, "c": 9.285, "beta": 100.01}, "sites": [["In", "2e", 0.0029, 0.25, 0.1811], ["In", "2e", 0.7529, 0.25, 0.5551], ["Hf", "2e", 0.4044, 0.25, 0.8272], ["Se", "2e", 0.1468, 0.25, 0.6587], ["Se", "2e", 0.4979, 0.25, 0.3292], ["Se", "2e", 0.679, 0.25, -0.0015]], "relaxed_in": "r²SCAN+rVV10", "starting_structure": "a guess, made by putting other elements into another crystal's structure, and relaxing or resizing it with learned potentials"}, "ground_state": {"method": "r²SCAN+rVV10", "program": "dft", "energy_above_hull_meV_per_atom": 47, "magnetic_order": "none"}, "notes_on_the_results": {"notes": ["Every transition is moved up by 0.22 eV, which makes the least direct gap 0.62 eV, as in HSE06. The band gap in HSE06 is 0.17 eV, and without phonons nothing is absorbed between the two.", "The transition across r²SCAN+rVV10's least direct gap, at a point near k = (0.27, 0, −0.53), is weak: its Kane energy 2|p|²/m is 0.16 eV, as a mean over polarisations. The first transition at that point whose mean Kane energy is 1 eV or more lies 0.86 eV higher.", "Some polarisation reaches 1 per μm at 0.64 eV, and at 1.37 eV all of them do, a spread of 0.73 eV. The first polarisation lies at 27° from a and the last along b, 90° apart. In between, the strongest absorption falls back to 1.6 per μm, at 1.12 eV.", "Up to 8 eV, the mean ε₂, smoothed by 0.1 eV, has peaks of 0.87 at 0.8 eV, 15 at 2.3 eV and 14 at 3.2 eV.", "Light of 589 nm lies above the direct gap, so the index there is the real part of a complex one, which we haven't tested and which can change fast with the wavelength. The mean index doesn't rise from 656 nm to 486, where it is 4.64 and 3.66, so it has no Abbe number.", "Sunlight (AM1.5G) offers 69.0 mA/cm² above the band gap of 0.17 eV, of which a film 500 nm thick on a mirror, with no reflection at its front, absorbs 50.6 by direct transitions. With only the radiative loss of a perfect absorber with that gap, a film's efficiency would be 0.5%. With so indirect a gap a real film also absorbs with a phonon's help, as silicon does, and could be far more efficient.", "The onsets share the error of HSE06's gap. In our tests on 27 semiconductors to which it gave under 1 eV, HSE06 missed the measured gap by 0.2 eV on average.", "The remaining notes are on the crystal's structure and ground state.", "The crystal's relaxation moved far from the starting structure.", "In r²SCAN+rVV10, a gap as narrow as this crystal's is often half the real one, or less."]}, "run_times": {"this_property": ["HSE06 single point with band energies, 3 runs (12 atoms, 48 k-points): from 49 s (bands at 7 k-points) to 70 s (bands at 11 k-points) on 16 vCPUs (Intel Xeon), summing to 3.0 min.", "r²SCAN+rVV10 single point with independent-particle optics (12 atoms, 100 k-points, 50-point k-mesh for the optics, 169 bands, k·p interpolation between the k-points): 52 s on 16 vCPUs (Intel Xeon).", "r²SCAN+rVV10 single point with independent-particle optics (12 atoms, 100 k-points, 1 k-point for the optics, 26 empty bands): 32 s on 16 vCPUs (Intel Xeon).", "Together these used 71 vCPU-minutes."]}}